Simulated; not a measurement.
{"material": "rutile TiO₂ with 2 In for Ti and 1 O vacancy in 8 formula units, in the lowest arrangement found, stress-free", "wanted": "its permittivity, soft modes and gap, as a capacitor's dielectric", "series": ["rutile TiO₂ with 2 M for Ti and 1 O vacancy in 8 formula units, in the lowest arrangement found, stress-free: M changes", "rutile TiO₂ with n times 2 In for Ti and 1 O vacancy, in the lowest arrangement found, stress-free: the share changes", "rutile TiO₂ with 2 In for Ti in 8 formula units, made neutral, in the lowest arrangement found, stress-free: what makes it neutral changes"], "method": "Plane-wave PAW DFT in VASP 6.6.1 (a patched build, r10 and r13), at 0 K and without spin, in a neutral periodic cell, Ti₆In₂O₁₅. It has a cutoff of 600 eV, mostly the GW potentials, a correction for Pulay stress, and 16 k-points, moved a quarter of a step off Γ. The learned potential PET-MAD relaxed all 16 distinct arrangements of the added and missing atoms. It then searched for distortions from 190 shaken starts, and PBEsol relaxed its lowest minimum. The arrangements had two searches, of which the second and longer favoured symmetric ones, and replaced the first only if PBEsol put it 3 meV per formula unit lower. As the cell repeats, its added In atoms form endless sheets of sites under 4.7 Å apart. Each functional relaxed the atoms and the lattice itself, and went on downhill wherever a vibration at Γ was unstable, alone or with a strain, whose stiffness was taken from the learned potential. So only distortions with this cell's period were tried. Force constants are by central differences: along all 66 directions in PBEsol, and along the soft and polar ones (11 in r²SCAN+rVV10 and 12 in the LDA) in the others, with PBEsol's between the rest. Optical permittivities and Born charges are by perturbation theory, which VASP doesn't have for meta-GGAs. So each permittivity that is labelled r²SCAN+rVV10 has that functional's structure and forces, but PBEsol's optical part and Born charges on that structure. For fields of 1 MV/cm, the atoms are relaxed at fixed strain under the field's forces on their zero-field Born charges, with the symmetry that the field leaves. Gaps are on a finer mesh through Γ. A hybrid's is for the r²SCAN+rVV10 structure, as PBEsol's gap there plus the hybrid's change from it on a coarse mesh. The dielectric-dependent hybrid is PBE0 with its share of exact exchange set to 1 over PBEsol's mean optical permittivity there.", "definitions": "Permittivities are relative and at fixed strain, for one domain with classical ions at 0 K, and have no part from moving walls, hopping defects or carriers. a, b and c are the conventional axes of the ideal rutile structure, as this cell deforms them. Where it shears them, values along a, b and c are along the three perpendicular directions that lie nearest to them. A mean is a third of the trace. A numerical range is for every force constant being 0.1 eV/Å² stiffer or softer, and a permittivity is given as over a value where a direction that carries a dipole is too flat to resolve. The permittivity between two fields is the change in electric displacement over the change in field, each applied to the relaxed cell. An axis's soft mode is the lowest transverse vibration that gives at least a tenth of the ions' permittivity along it, or else the one that gives most. Where several give about a tenth, a slight change in the forces can change which that is. A negative frequency is an imaginary one. A polar distortion is one that allows a polarisation which the ions on their ideal sites wouldn't, and may be only a dopant's off-centring. Shifts are from the nearest ideal sites, less the anions' mean shift. Their polarisation has no part from the electrons, and includes that of the atoms that move around a dopant or vacancy, which isn't ferroelectricity. Space groups hold within 0.012 Å, and coordinations are Hoppe's effective ones. A cell's framework is the bonds of the cations on Ti's sites, up to 1.3 times each one's mean length. The cell counts as its phase while it keeps most of the ideal framework's bonds, gains few others, and keeps roughly its shape, so it may be tilted, distorted, or rebuilt around a dopant.", "known_errors": ["Against measurements, where the first method is judged by marks that were set beforehand. In these checks alone, a cell with any polar distortion counts as having a 1/ε of 0, since none of the measured crystals is ferroelectric.", "1/ε of rutile, anatase, SnO₂ and GeO₂ at room temperature, in r²SCAN+rVV10, PBEsol and the LDA: 7 values are off by a mean 27%, 31% and 21%, or with signs −23%, −31% and −19% (mark 20%). That misses.", "1/ε of rutile, titanates and BaZrO₃ under 50 K, in r²SCAN+rVV10, PBEsol and the LDA: 6 values are off by a mean 32%, 49% and 31%, or with signs −27%, −49% and −2.7% (mark 20%). That misses.", "1/ε between undoped oxides or their axes, in r²SCAN+rVV10, PBEsol and the LDA: 20 changes are off by 23%, 24% and 26% of their mean size (mark 50%); the sign is right in 20, 20 and 20 of 20 (mark 80%). That passes. Scored again afterwards, with each polar cell's own permittivity: 20 changes are off by 24%, 26% and 26% of their mean size; the sign is right in 20, 19 and 20 of 20.", "1/ε with doping or alloying, in rutile, perovskites and MgO, where Al in rutile has only a sign, in r²SCAN+rVV10, PBEsol and the LDA: 7 changes are off by 132%, 122% and 136% of their mean size (mark 50%); the sign is right in 8, 5 and 7 of 10 (mark 80%). That misses. Scored again afterwards, with each polar cell's own permittivity: 7 changes are off by 62%, 72% and 63% of their mean size; the sign is right in 8, 6 and 7 of 10.", "SrTiO₃'s permittivity between ±1 MV/cm at room temperature, from a fit that is probably extrapolated, and which of two directions in rutile a field lowers more, in r²SCAN+rVV10, PBEsol and the LDA: 1 value is off by 39%, 54% and 17%, or with signs 39%, 54% and 17% (mark 30%); the sign is right in 1, 1 and 1 of 1 (mark 100%). That misses.", "Undoped oxides' soft modes at room temperature, in r²SCAN+rVV10, PBEsol and the LDA: 11 values are off by a mean 17%, 27% and 15%, or with signs −14%, −27% and −9% (mark 15%). That misses.", "Undoped oxides' lattice constants at room temperature, in r²SCAN+rVV10, PBEsol and the LDA: 12 values are off by a mean 0.2%, 0.3% and 1.2%, or with signs −0.2%, −0.3% and −1.2% (mark 0.5%). That passes.", "Undoped oxides' optical permittivity, which for the first method is PBEsol's on its structure, in r²SCAN+rVV10, PBEsol and the LDA: 7 values are off by a mean 15%, 16% and 15%, or with signs 15%, 16% and 15% (mark 10%). That misses.", "Undoped oxides' gaps, mostly optical ones, in HSE06, the dielectric-dependent hybrid, r²SCAN+rVV10, PBEsol and the LDA: 18 values are off by a mean 8%, 6%, 29%, 42% and 40%, or with signs −2.6%, 3.0%, −29%, −42% and −40% (mark 10%); 11 changes are off by 38%, 20%, 38%, 48% and 43% of their mean size (mark 50%); the sign is right in 10, 11, 10, 9 and 10 of 11 (mark 80%). That passes.", "Undoped rutile TiO₂ is much too soft here. Its permittivity in r²SCAN+rVV10 is about 270 along a and 440 along c, against a measured 90 and 167 at room temperature, and 115 and 251 at 4 K (Samara and Peercy). So it probably turns polar too readily with strain or dopants. In PBEsol even the stress-free crystal distorts, by its vibration at (½, ½, ¼), which the real one doesn't.", "A ferroelectric cell's permittivity is that of one frozen domain. So a dopant or strain that makes it more polar can lower it here, and yet raise it at room temperature, by bringing the Curie point nearer. No such permittivity has a check against measurements.", "A finer k-mesh moved a soft mode's force constant by up to 0.1 eV/Å² in rutile, anatase and SrTiO₃, which is about 3% of a permittivity of 100, and 30% of one of 1,000. Equivalent axes can differ by as much. Four cases were repeated whole on finer meshes, which moved their gaps by under 1%.", "In the first 63 repeats in Quantum ESPRESSO, with other potentials, PBEsol's 1/ε differed by a median 3%. Soft crystals differed more: KTaO₃'s permittivity was about 330 here and 2,500 there, and BaO's 109 and 75.", "A doped cell is one arrangement, and not an average over them. So the arrangement, and the cell's shape, can decide the sign of a change, and of a trend with the share.", "The learned potential slightly favours polar forms. Of the first 135 cells that were searched again from another seed, two ended lower, by 1 and 4 meV per formula unit. "], "static_permittivity_along_a_b_c": {"r²SCAN+rVV10": [34.6, 34.6, 32.8], "PBEsol": [36.7, 36.7, 33.5], "LDA": [34.3, 34.3, 31.7]}, "mean_static_permittivity": {"r²SCAN+rVV10": 34.0, "PBEsol": 35.6, "LDA": 33.5}, "principal_static_permittivities": {"r²SCAN+rVV10": [15.2, 32.8, 53.9], "PBEsol": [15.2, 33.5, 58.2], "LDA": [16.2, 31.7, 52.4]}, "optical_permittivity_along_a_b_c": {"PBEsol on the r²SCAN+rVV10 structure": [5.66, 5.66, 6.3], "PBEsol": [5.6, 5.6, 6.28], "LDA": [5.72, 5.72, 6.35]}, "along b (the most polarisable axis in PBEsol)": {"static_permittivity's_numerical_range": {"r²SCAN+rVV10": [34.1, 35.1], "PBEsol": [36.1, 37.4], "LDA": [33.8, 34.9]}, "permittivity_between_fields_of_±1_MV_per_cm": {"r²SCAN+rVV10": 34.5, "PBEsol": 36.5, "LDA": 34.2}, "polarisation_gained_in_each_field_uC_per_cm2": {"r²SCAN+rVV10": [2.94, 2.99], "PBEsol": [3.12, 3.16], "LDA": [2.91, 2.96]}, "energy_stored_in_each_field_J_per_cm3": {"r²SCAN+rVV10": [1.47, 1.49], "PBEsol": [1.55, 1.58], "LDA": [1.44, 1.47]}}, "soft_mode_along_a_b_c_per_cm": {"r²SCAN+rVV10": [219, 219, 146], "PBEsol": [103, 103, 141], "LDA": [219, 219, 257]}, "its_share_of_the_ions'_permittivity": {"r²SCAN+rVV10": [0.41, 0.41, 0.12], "PBEsol": [0.11, 0.11, 0.13], "LDA": [0.28, 0.28, 0.2]}, "the_cell's_lowest_and_highest_optical_vibration_per_cm": {"PBEsol": [87, 808]}, "gap_eV": {"r²SCAN+rVV10": 2.71, "PBEsol": 2.26, "LDA": 2.22, "HSE06": 3.92, "dielectric-dependent hybrid": 3.89}, "dielectric-dependent_hybrid's_share_of_exact_exchange": 0.17, "space_group": {"r²SCAN+rVV10": "Imm2, whose arrangement is itself polar", "PBEsol": "Imm2, whose arrangement is itself polar", "LDA": "Imm2, whose arrangement is itself polar"}, "a_b_c_A": {"r²SCAN+rVV10": [4.675, 4.675, 3.084], "PBEsol": [4.696, 4.696, 3.073], "LDA": [4.639, 4.639, 3.053]}, "angles_deg": {"r²SCAN+rVV10": [90.0, 90.0, 86.1], "PBEsol": [90.0, 90.0, 85.8], "LDA": [90.0, 90.0, 86.3]}, "volume_per_formula_unit_A3": {"r²SCAN+rVV10": 33.63, "PBEsol": 33.79, "LDA": 32.78}, "mean_polar_shift_of_Ti_along_a_b_c_A": {"r²SCAN+rVV10": [0.067, 0.067, 0.0], "PBEsol": [0.071, 0.071, 0.0], "LDA": [0.062, 0.062, 0.0]}, "polarisation_of_the_ions'_shifts_by_formal_charges_uC_per_cm2": {"r²SCAN+rVV10": 10.2, "PBEsol": 10.8, "LDA": 9.4}, "what_explains_them_in_r²SCAN+rVV10": {"by_element": {"Ti": {"mean_bond_A": 1.912, "shortest_bond_A": 1.764, "coordination": 5.1, "largest_shift_A": 0.43, "mean_PBEsol_born_charge_along_a_b_c_e": [5.32, 5.32, 6.06]}, "In": {"mean_bond_A": 2.152, "shortest_bond_A": 2.136, "coordination": 6.0, "largest_shift_A": 0.09, "mean_PBEsol_born_charge_along_a_b_c_e": [3.63, 3.63, 3.9]}, "O": {"largest_shift_A": 0.19, "mean_PBEsol_born_charge_along_a_b_c_e": [-2.61, -2.61, -2.94]}}, "framework's_bonds": {"ideal": 45, "lost": 0, "new": 0}, "cations_on_the_sites_beside_each_anion_vacancy": ["Ti Ti Ti"], "valence_edge": {"over_the_mean_potential_at_the_oxygen_cores_eV": 122.59, "elements'_shares": {"O": 0.99}}, "conduction_edge": {"over_the_mean_potential_at_the_oxygen_cores_eV": 125.3, "elements'_shares": {"Ti": 0.77, "In": 0.14, "O": 0.09}}}, "changes": {"from": "rutile TiO₂, stress-free", "1000 over the mean static permittivity": {"r²SCAN+rVV10": 26.3, "PBEsol": 26.0, "LDA": 25.8, "methods_agree_on_the_sign": "yes"}, "the permittivity between fields of ±1 MV/cm along the most polarisable axis": {"r²SCAN+rVV10": -269.5, "PBEsol": -378.5, "LDA": -237.8, "methods_agree_on_the_sign": "yes"}, "the gap, in eV": {"r²SCAN+rVV10": 0.5, "PBEsol": 0.39, "LDA": 0.38, "HSE06": 0.52, "dielectric-dependent hybrid": 0.89, "methods_agree_on_the_sign": "yes"}}, "r²SCAN+rVV10_structure": {"cell_A": [[4.831, 4.831, 0.0], [4.514, -4.514, 0.0], [-4.672, -0.159, -6.168]], "fractional_positions": {"Ti": "0.3667 0.8953 0.7906; 0.0761 0.6047 0.2094; 0.8804 0.3670 0.7340; 0.2886 0.2500 0.5000; 0.6464 0.1330 0.2660; 0.8102 0.7500 0.5000", "In": "0.9846 0.0006 0.0012; 0.4835 0.4994 0.9988", "O": "0.3699 0.1525 0.7261; 0.3699 0.5735 0.7261; 0.0749 0.7500 0.5000; 0.1438 0.3475 0.2739; 0.1438 0.9265 0.2739; 0.1661 0.4950 0.9901; 0.8538 0.0597 0.7226; 0.8538 0.6629 0.7226; 0.5556 0.2500 0.5000; 0.9388 0.2500 0.5000; 0.6312 0.4403 0.2774; 0.3093 0.0045 0.0090; 0.6760 0.0050 0.0099; 0.6312 0.8371 0.2774; 0.8003 0.4955 0.9910"}}, "run_times": ["a search with the learned potential PET-MAD, 4 runs (23 atoms): 64 to 370 s each on 16 vCPUs (AMD EPYC, Intel Xeon).", "a search with the learned potential PET-MAD, 4 runs (23 atoms): 179 to 265 s each on 32 vCPUs (AMD EPYC).", "PBEsol relaxation in VASP, 19 runs (23 atoms): 55 to 555 s each on 16 vCPUs (AMD EPYC, Intel Xeon).", "PBEsol forces on displaced atoms in VASP, 14 runs (23 atoms): 852 to 1,585 s each on 16 vCPUs (AMD EPYC, Intel Xeon).", "r²SCAN+rVV10 relaxation in VASP, 13 runs (23 atoms): 318 to 1,334 s each on 16 vCPUs (AMD EPYC, Intel Xeon).", "PBEsol permittivity and Born charges by perturbation theory in VASP, 4 runs (23 atoms): 686 to 1,655 s each on 16 vCPUs (AMD EPYC, Intel Xeon).", "r²SCAN+rVV10 forces on displaced atoms in VASP, 20 runs (23 atoms): 601 to 1,571 s each on 16 vCPUs (AMD EPYC, Intel Xeon).", "LDA relaxation in VASP, 11 runs (23 atoms): 66 to 346 s each on 16 vCPUs (AMD EPYC, Intel Xeon).", "LDA forces on displaced atoms in VASP, 9 runs (23 atoms): 148 to 1,549 s each on 16 vCPUs (AMD EPYC, Intel Xeon).", "r²SCAN+rVV10 relaxation under constant forces in VASP, 2 runs (23 atoms): 996 to 1,214 s each on 16 vCPUs (AMD EPYC).", "r²SCAN+rVV10 levels on a fine mesh in VASP (23 atoms): 716 s on 16 vCPUs (AMD EPYC).", "PBEsol relaxation under constant forces in VASP, 2 runs (23 atoms): 240 to 388 s each on 16 vCPUs (AMD EPYC).", "PBEsol levels on a fine mesh in VASP, 7 runs (23 atoms): 208 to 346 s each on 16 vCPUs (AMD EPYC, Intel Xeon).", "LDA permittivity and Born charges by perturbation theory in VASP (23 atoms): 1,800 s on 16 vCPUs (AMD EPYC).", "LDA relaxation under constant forces in VASP, 2 runs (23 atoms): 195 to 339 s each on 16 vCPUs (AMD EPYC, Intel Xeon).", "LDA levels on a fine mesh in VASP (23 atoms): 237 s on 16 vCPUs (Intel Xeon).", "HSE06 single point in VASP, 6 runs (23 atoms): 575 to 756 s each on 32 vCPUs (AMD EPYC).", "dielectric-dependent hybrid single point in VASP (23 atoms): 570 s on 32 vCPUs (AMD EPYC).", "a relaxation with the learned potential PET-MAD (23 atoms): 48 s on 8 vCPUs (Intel Xeon)."]}